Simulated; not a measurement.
{"formula": "La2NiCu3Sn4", "space_group": "P-4m2", "property": "Mössbauer parameters", "of": {"nucleus": "119Sn"}, "method": {"name": "r²SCAN", "program": "dft", "known_error": "In our tests its isomer shifts missed 27 measured ones by 0.12 mm/s on average, and its splittings were typically a quarter off, and too large for tin(II)."}, "notes": ["The parameters are for atoms at rest. Velocities are for the γ ray of 23.87 keV. The splitting has the sign of eQVzz, for the excited level's tabulated quadrupole moment Q of −132 mb (Stone, IAEA, INDC(NDS)-0833, 2021). A site's number counts its element's sites in the structure's order.", "The isomer shift is against CaSnO₃ or SnO₂, from the density at the nucleus by a straight line that is fitted to the measured shifts of 27 sites. How well it ranks similar crystals hasn't been tested.", "Spin–orbit coupling is left out, which can move the gradients at and beside Sn. In our tests it moved some heavy elements' by next to nothing, and Bi's in Bi₂Se₃ by over half."], "values": {"sites": {"Sn1": {"isomer_shift_mm_per_s": 1.93, "quadrupole_splitting_mm_per_s": 1.49, "Vzz_1e21_V_per_m2": -18.0, "asymmetry": 0, "Vzz_axis": "along c"}, "Sn2": {"isomer_shift_mm_per_s": 1.95, "quadrupole_splitting_mm_per_s": 1.47, "Vzz_1e21_V_per_m2": -17.7, "asymmetry": 0, "Vzz_axis": "along c"}, "Sn3": {"isomer_shift_mm_per_s": 1.68, "quadrupole_splitting_mm_per_s": 0.32, "Vzz_1e21_V_per_m2": -3.65, "asymmetry": 0.63, "Vzz_axis": "at right angles to c"}}, "mean_isomer_shift_mm_per_s": 1.81}, "structure": {"cell": {"a": 4.496, "c": 10.498}, "sites": [["La", "2g", 0, 0.5, 0.2368], ["Ni", "1a", 0, 0, 0], ["Cu", "1b", 0.5, 0.5, 0], ["Cu", "2g", 0, 0.5, 0.6354], ["Sn", "1c", 0.5, 0.5, 0.5], ["Sn", "1d", 0, 0, 0.5], ["Sn", "2g", 0, 0.5, 0.8795]], "relaxed_in": "r²SCAN", "starting_structure": "a calculated one from the Alexandria database"}, "ground_state": {"method": "r²SCAN", "program": "dft", "energy_above_hull_meV_per_atom": 27, "magnetic_order": "none"}, "notes_on_the_results": {"notes": ["By Löwdin's projections, Sn1's valence shell holds 1.46 s and 2.98 p electrons, of which the p orbital along the axis of Vzz holds 1.18 electrons, and the two across it 0.90 each on average; Sn2's valence shell holds 1.47 s and 2.97 p electrons, of which the p orbital along the axis of Vzz holds 1.17 electrons, and the two across it 0.90 each on average; Sn3's valence shell holds 1.42 s and 3.25 p electrons, of which the p orbital along the axis of Vzz holds 1.08 electrons, and the two across it 1.08 each on average. These counts move charge from anions to cations, so they compare only between sites with like neighbours, and to about 0.03 electron. In our tests such counts followed large changes of a gradient, but not always those of about 10%. In a few test crystals an s electron was worth about +3.6 mm/s of shift, and a p electron −0.4."]}, "run_times": {"this_property": ["r²SCAN single point with electric field gradients (10 atoms, 1,960 k-points): 51 s on 16 vCPUs (AMD EPYC).", "r²SCAN single point with electric field gradients (10 atoms, 864 k-points): 80 s on 4 vCPUs (AMD EPYC).", "r²SCAN single point (10 atoms, 432 k-points): 64 s on 4 vCPUs (AMD EPYC).", "Together these used 23 vCPU-minutes."]}}